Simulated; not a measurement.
{"formula": "Sc6N5", "space_group": "C2/m", "property": "electric field gradients and quadrupole couplings", "method": {"name": "r²SCAN", "program": "dft", "known_error": "In our tests on 74 crystals, 83 quadrupole couplings of various elements lay typically 10% from the measured ones, and within 25% four times in five, though small ones can be far off."}, "notes": ["The gradients are for atoms at rest. Vzz is the tensor's principal value of largest size. A coupling is the size of eQVzz/h, for the isotope's tabulated quadrupole moment Q (Stone, IAEA, INDC(NDS)-0833, 2021). A site's number counts its element's sites in the structure's order."], "structure": {"cell": {"a": 5.537, "b": 9.57, "c": 5.535, "beta": 109.65}, "sites": [["Sc", "4i", 0.2388, 0, 0.7618], ["Sc", "8j", 0.2411, 0.1741, 0.2462], ["N", "2a", 0, 0, 0], ["N", "4g", 0, 0.3333, 0], ["N", "4h", 0, 0.1668, 0.5]], "relaxed_in": "r²SCAN", "starting_structure": "a calculated one, made by putting other elements into a structure from the Materials Project or the Crystallography Open Database and relaxing it with the learned potential PET-OMat"}, "values": {"sites": {"Sc1": {"Vzz_1e21_V_per_m2": 2.04, "asymmetry": 0.05, "Vzz_axis": "towards a neighbouring N", "isotope": "45Sc", "quadrupole_coupling_size_MHz": 10.9, "highest_NQR_line_MHz": 2.33}, "Sc2": {"Vzz_1e21_V_per_m2": 2.22, "asymmetry": 0.13, "Vzz_axis": "towards a neighbouring N", "isotope": "45Sc", "quadrupole_coupling_size_MHz": 11.8, "highest_NQR_line_MHz": 2.53}, "N1": {"Vzz_1e21_V_per_m2": -1.11, "asymmetry": 0.67, "isotope": "14N", "quadrupole_coupling_size_MHz": 0.55, "highest_NQR_line_MHz": 0.506}, "N2": {"Vzz_1e21_V_per_m2": 0.74, "asymmetry": 0.23, "isotope": "14N", "quadrupole_coupling_size_MHz": 0.365, "highest_NQR_line_MHz": 0.295}, "N3": {"Vzz_1e21_V_per_m2": -0.44, "asymmetry": 0.19, "isotope": "14N", "quadrupole_coupling_size_MHz": 0.22, "highest_NQR_line_MHz": 0.175}}}, "ground_state": {"method": "r²SCAN", "program": "dft", "energy_above_hull_meV_per_atom": 0, "magnetic_order": "none"}, "notes_on_the_results": {"notes": ["At N1, N2 and N3, a coarser mesh of k-points may change the gradient by up to a quarter, or by 0.04 × 10²¹ V/m² where it is small."]}, "run_times": {"this_property": ["r²SCAN single point with electric field gradients, 2 runs (11 atoms): 9 s (9×9×9 k-mesh) and 11 s (1,584 k-points) on 16 vCPUs (AMD EPYC)."]}}